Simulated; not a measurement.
{"series": "A molecule breaks one of a surface atom's bonds (the proton's relay: none; the surface: Si(111), with one H on each top Si atom; the site: 1; the bond: to *Si (a back bond); the atom's end groups: Cl₃; the atom's bonds to the solid: 1; the earlier steps: 2 × HCl)", "what_changes": "the etchant", "about": "These values are gathered from the members' own records, and the series may have further members that aren't given here. A pair of members is compared in the methods that have both. The methods disagree on it if two put it in opposite orders, each by more than any stated margin, and it's otherwise too close to tell if one is within that margin. Signs are counted likewise. A percentage is null where the mean size is within the margin. Agreement between methods doesn't show that they're right.", "quantities": [{"quantity": "the reaction energy, in eV", "methods_and_checks": [{"for": ["Cl₂"], "about": "Plane-wave PAW DFT on slabs in the DFT code, with no zero-point terms. A learned potential proposed the structures, r²SCAN+rVV10 converged them, and any other method is a single point on those. Where 17 saddles from the same search were set against experiments, mostly for small molecules on silicon and metals, r²SCAN+rVV10's energy from the gas was off by 0.38 eV on average (70% of their mean size), and too low in 16. Against seven measured activation energies of eliminations from silanes, halodisilanes and germanes in the gas, r²SCAN+rVV10 with zero-point terms was off by 0.18 eV on average (8%), and missed our mark on the changes between like reactions (0.28 eV off, or about 100% of their mean size). On those molecules ωB97M-V (7%) and CCSD(T) (5%) met our marks. The highest step of one atom's removal didn't predict the measured activation energies of eight whole etches of Si and SiO₂, and missed our mark. Three of those, all by halogens or their atoms, had a stage for which no path to a stable product was found, and the other five were off by 0.8 eV on average (about 80%). RPBE has no dispersion term, so can put a state that dispersion binds, as it does a large adsorbed molecule, far too high. The methods' agreement is therefore also counted without it."}, {"for": ["HCl"], "about": "Plane-wave PAW DFT on slabs in the DFT code, with no zero-point terms. A learned potential proposed the structures, r²SCAN+rVV10 converged them, and any other method is a single point on those. Where 17 saddles from the same search were set against experiments, mostly for small molecules on silicon and metals, r²SCAN+rVV10's energy from the gas was off by 0.38 eV on average (70% of their mean size), and too low in 16. Against seven measured activation energies of eliminations from silanes, halodisilanes and germanes in the gas, r²SCAN+rVV10 with zero-point terms was off by 0.18 eV on average (8%), and missed our mark on the changes between like reactions (0.28 eV off, or about 100% of their mean size). On those molecules ωB97M-V (7%) and CCSD(T) (5%) met our marks. The highest step of one atom's removal didn't predict the measured activation energies of eight whole etches of Si and SiO₂, and missed our mark. Three of those, all by halogens or their atoms, had a stage for which no path to a stable product was found, and the other five were off by 0.8 eV on average (about 80%). RPBE has no dispersion term, so can put a state that dispersion binds, as it does a large adsorbed molecule, far too high. The methods' agreement is therefore also counted without it. A value “on a cluster” is a hybrid's on the slab, corrected to the named method on a cluster that is cut from it, and so isn't independent of that hybrid's."}], "members": [{"member": "Cl₂", "note": "Its own record lists a doubt. A search for the etchant's first reaction there has a record of its own. Earlier steps left its group in a pit, and the value includes the relief of any strain there.", "r²SCAN+rVV10": -3.51, "HSE06-D3(BJ)": -3.19, "rev-vdW-DF2": -3.18, "RPBE": -3.72, "ωB97M-V": -3.4}, {"member": "HCl", "note": "Its own record lists a doubt. Earlier steps left its group in a pit, and the value includes the relief of any strain there. It's to the lowest product found. The path's own is -0.52 eV in r²SCAN+rVV10.", "r²SCAN+rVV10": -1.32, "CCSD(T) on a cluster": -1.18, "HSE06-D3(BJ)": -1.03, "rev-vdW-DF2": -1.13, "RPBE": -1.93, "ωB97M-V": -1.21}], "agreement": {"margin": 0.03, "all methods but RPBE and CCSD(T) on a cluster": {"on_each_member's_sign": {"agree": 2, "disagree": 0}, "on_each_pair's_order": {"agree": 1, "disagree": 0}}, "all methods": {"on_each_member's_sign": {"agree": 2, "disagree": 0}, "on_each_pair's_order": {"agree": 1, "disagree": 0}}, "HSE06-D3(BJ) against r²SCAN+rVV10": {"on_each_member's_sign": {"agree": 2, "disagree": 0}, "on_each_pair's_order": {"agree": 1, "disagree": 0}, "mean_difference": 0.305, "mean_absolute_difference_as_percent_of_the_mean_size": 12.6, "mean_absolute_difference_in_changes_between_members_as_percent_of_their_mean_size": 1.4}, "rev-vdW-DF2 against r²SCAN+rVV10": {"on_each_member's_sign": {"agree": 2, "disagree": 0}, "on_each_pair's_order": {"agree": 1, "disagree": 0}, "mean_difference": 0.26, "mean_absolute_difference_as_percent_of_the_mean_size": 10.8, "mean_absolute_difference_in_changes_between_members_as_percent_of_their_mean_size": 6.4}, "ωB97M-V against r²SCAN+rVV10": {"on_each_member's_sign": {"agree": 2, "disagree": 0}, "on_each_pair's_order": {"agree": 1, "disagree": 0}, "mean_difference": 0.11, "mean_absolute_difference_as_percent_of_the_mean_size": 4.6, "mean_absolute_difference_in_changes_between_members_as_percent_of_their_mean_size": 0.0}, "RPBE against r²SCAN+rVV10": {"on_each_member's_sign": {"agree": 2, "disagree": 0}, "on_each_pair's_order": {"agree": 1, "disagree": 0}, "mean_difference": -0.41, "mean_absolute_difference_as_percent_of_the_mean_size": 17.0, "mean_absolute_difference_in_changes_between_members_as_percent_of_their_mean_size": 18.3}}}]}